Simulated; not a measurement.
{"property": "hyperfine couplings of a paramagnetic defect, as ESR and ENDOR would see them", "host": "β-Ga₂O₃", "formula": "Ga2O3", "defect": "C on a site of O next to Fe on a site of Ga", "symbol": "C_O–Fe_Ga", "charge": -1, "spin_S": "2", "lies_on": "site 2 of Ga's 2 kinds (6 O at a mean 2.00 Å in the crystal) and site 3 of O's 3 kinds (3 Ga at a mean 1.87 Å in the crystal)", "method": "Every coupling is calculated by DFT, and not measured, in the plane-wave PAW program VASP 6.6.1 (a patched build), with the tensors as in Szász, Hornos, Marsman and Gali (Phys. Rev. B 88, 075202). Each is under its method's name: the screened hybrid HSE06; DD-PBE0, an unscreened hybrid with a share of 1/ε∞ = 0.265 of exact exchange (with ε∞ from r²SCAN in our DFT code); the meta-GGA r²SCAN; or the GGA PBEsol. With less exact exchange a trapped carrier tends to spread further. The cell has 170 sites, on r²SCAN's lattice from our DFT code, with one mean-value k-point, a cutoff of 405 eV and the PAW files C, Fe_pv, Ga_d_GW and O. The starting structure and the spin came from an earlier search over sites, shapes and spins, in r²SCAN and HSE06 in our DFT code. HSE06 relaxed it at that spin, aiming at forces under 0.05 eV/Å. Each method was then made self-consistent at that one structure and spin, from HSE06's orbitals. To show the one k-point's error, which is probably smaller in the hybrids, PBEsol was also run on a 2×2×2 Monkhorst–Pack mesh. The contact term includes VASP's perturbative term for the core's polarisation at C, Fe and O, which VASP finds with a GGA's potential in every method. It leaves out the frozen core's polarisation at Ga. No zero-field splitting is given, since this method can't give one for spins on heavier atoms or on separate anions. The calculation is scalar-relativistic, with no spin–orbit coupling, and so has no g shift and no orbital term. It has no vibrations either. Nuclear spins, moments and abundances are from EasySpin's table, after Stone (IAEA INDC(NDS)-0658 and 0650).", "lab_check": "For transition-metal guests' own nuclei, the method missed its check against 28 measured couplings: HSE06's median error in a coupling's size was 39%, with 8 within 30%. DD-PBE0's was 39%, r²SCAN's 51% and PBEsol's 48%. Even the 16 d³ and d⁵ ions of V to Fe, which have little orbital moment, were all too small in size in HSE06, by 30 to 57%. The 5 d⁷ and d⁸ ions of Co, Ni and Cu, whose orbital term is left out, were all too large, by 15 to 216%. For nuclei other than transition-metal guests' own, the method passed its check against 73 measured couplings of 45 centres: HSE06's median error in a coupling's size was 7%, with 65 within 30%. DD-PBE0's was 7%, r²SCAN's 10% and PBEsol's 19%. HSE06's median error in 16 measured quadrupole couplings' sizes was 8%, and 58 of 71 centres had the point group of their source's model. Signs weren't checked, and many of the measured values were read from abstracts or from others' tables. Another 8 measured centres have no finished calculation.", "known_error": "In tests in HSE06 on a few centres, the largest coupling of the atom with the most spin changed by up to 7% in a cell twice as large (5 centres, in SiC, AlN, Si₃N₄ and HfO₂), by up to 3% with a higher cutoff and finer grids (9 centres), and by under 1% when relaxed further (10). In the first two of those tests, weaker couplings changed by up to 11% and 6%. All of those were at the Γ point. For five more centres in smaller cells of InGaZnO₄, In₂O₃ and ZnO, three of them at a mean-value point, the higher cutoff and finer grids changed none by over 4%. In narrower gaps the spin reaches further, and the errors are larger: for Se⁺ in Si, in PBEsol, 512 sites on a mesh changed the nearest Si's coupling by about 20%, and a weaker one by over a factor of two. Each PAW file was tested on a few small radicals or free ions, against all-electron X2C in PySCF in the same functional, with the coupling's operator by our own code. Each isotope below has VASP's error in a for the worst test with s-like spin, and for the worst with pure p or d spin, whose a comes from polarisation alone, where there was such a test. Those errors are percentages of the all-electron HSE06 value, and a positive one lies on the side away from zero. With p or d spin, much of r²SCAN's and PBEsol's difference from HSE06 in a is this error in the core's treatment, so b and the atoms' spins compare the functionals more fairly. The field gradients weren't tested in that way. Quadrupole couplings of B, Zn, Ga, Ge and In may be somewhat off. Searching 61 defects again, with three times the random moves, found a lower state at 7 of their 183 stable charges (4%).", "definitions": "Couplings are for H = S·A·I, with the state's whole spin S, and include the sign of the isotope's magnetic moment. The isotropic part a is the contact term. The axial part b is half of the dipolar principal value of largest size, so an axial tensor has a + 2b along its axis and a − b across it. At g = 2, 28.0 MHz splits a line by 1 mT. Vzz is the electric field gradient's principal value of largest size, and η is |Vxx − Vyy|/|Vzz|. In the methods other than HSE06, b and Vzz are from the principal values whose axes lie nearest to HSE06's. An atom's spin is the net spin, in electrons, of all the space that is nearer to it than to any other atom, so a vacancy's is shared among its neighbours. The parts by angular momentum are those within its PAW sphere, which misses much of a diffuse orbital and can take in some of a neighbour's. Places are in Å from the defect's middle. They and the axes are in the Cartesian frame of the primitive cell below. A small v is a vacancy.", "notes": ["Another state, with Sz = 1, was relaxed too, and in HSE06 lies 0.20 eV above this one. That one has opposed spins, and so is a mixture of spin states, whose own energies usually lie further apart.", "In HSE06 the opposed spins add to -0.52, with up to -0.46 on one atom. If that is a further unpaired electron, and not just polarisation, one determinant isn't a pure spin state, and these couplings lack the projection on to one, which can change them by a third or more.", "In PBEsol and PBEsol on the mesh a level is partly filled, or a filled one lies above an empty one, so there the state isn't a gapped ground state at this spin.", "Spin lies in the d shell of Fe. Except in high-spin d⁵ and octahedral d³, the missing orbital term can change its couplings by up to a factor of three, or even their sign."], "structure_in_HSE06": {"in_words": "One C lies on a 3-fold site of O, with 1 Fe at 1.85 Å and 2 Ga at 1.89 Å. One Fe lies on a 6-fold site of Ga, with 1 C at 1.85 Å and 5 O at 2.02 to 2.22 Å. Those two atoms are 1.85 Å apart.", "atoms_as_element_x_y_z_spin": ["C -0.92 0.00 -0.12 -0.46", "Fe 0.92 0.00 0.12 4.07", "Ga -1.97 1.54 -0.44 0.02", "Ga -1.97 -1.54 -0.44 0.02", "O 1.40 -1.61 -1.02 0.09", "O 1.40 1.61 -1.02 0.09", "O 2.88 0.00 0.91 0.04", "O 0.82 1.62 1.63 0.06", "O 0.82 -1.62 1.63 0.06"]}, "spin_on_all_atoms_by_element": {"HSE06": {"C": -0.46, "Fe": 4.07, "Ga": 0.06, "O": 0.32}, "DD-PBE0": {"C": -0.47, "Fe": 4.09, "Ga": 0.06, "O": 0.31}, "r²SCAN": {"C": -0.41, "Fe": 3.93, "Ga": 0.09, "O": 0.39}, "PBEsol": {"C": 0.18, "Fe": 3.25, "Ga": 0.12, "O": 0.45}, "PBEsol on the mesh": {"C": 0.12, "Fe": 3.29, "Ga": 0.13, "O": 0.46}}, "isotopes": {"¹³C": {"I": "1/2", "γ/2π_MHz/T": 10.708, "natural_abundance_percent": 1.07, "tests_on_radicals": {"with s-like spin": {"all_electron_a_in_HSE06_MHz": 288, "VASP's_error_percent": {"HSE06": 1, "r²SCAN": 9, "PBEsol": 5}}, "with pure p spin": {"all_electron_a_in_HSE06_MHz": 83.2, "VASP's_error_percent": {"HSE06": 5, "r²SCAN": 40, "PBEsol": 19}}, "VASP's_error_in_b_in_HSE06_percent": 3}}, "⁵⁷Fe": {"I": "1/2", "γ/2π_MHz/T": 1.379, "natural_abundance_percent": 2.119, "tests_on_radicals": {"with pure d spin": {"all_electron_a_in_HSE06_MHz": -40.0, "VASP's_error_percent": {"HSE06": -3, "r²SCAN": 23, "PBEsol": 2}}}}, "⁶⁹Ga": {"I": "3/2", "γ/2π_MHz/T": 10.248, "Q_barn": 0.171, "natural_abundance_percent": 60.108, "tests_on_radicals": {"with s-like spin": {"all_electron_a_in_HSE06_MHz": 1783, "VASP's_error_percent": {"HSE06": -1, "r²SCAN": -3, "PBEsol": 0}}, "with pure p spin": {"all_electron_a_in_HSE06_MHz": -310, "VASP's_error_percent": {"HSE06": 22, "r²SCAN": 31, "PBEsol": 5}}, "VASP's_error_in_b_in_HSE06_percent": -2}}, "¹⁷O": {"I": "5/2", "γ/2π_MHz/T": -5.774, "Q_barn": -0.0256, "natural_abundance_percent": 0.038, "tests_on_radicals": {"with s-like spin": {"all_electron_a_in_HSE06_MHz": -275, "VASP's_error_percent": {"HSE06": 3, "r²SCAN": 15, "PBEsol": 6}}, "with pure p spin": {"all_electron_a_in_HSE06_MHz": -58.8, "VASP's_error_percent": {"HSE06": 5, "r²SCAN": 69, "PBEsol": 19}}, "VASP's_error_in_b_in_HSE06_percent": 2}}}, "about_the_shells": "No symmetry was imposed on the runs. The approximate point group has those of the crystal's operations that keep the nearby atoms within 0.07 Å (0.2 Å in a flexible network, if its bonds match), and the main spins and their couplings within 15%, in HSE06 or on a mesh if one was run. Spins and tensors are averaged over it, since the supercell and its k-point often have less symmetry than the defect. Where they split like nuclei by more than that, the group found is too low. A shell is the nuclei of one element that lie about as far from the defect's middle and whose principal values match within about 5% of the largest, by symmetry or by chance. Its values are their mean, and its place, neighbours and axis are those of one of them. Only the defect's own atoms, those with the most spin and the most strongly coupled are given, and none that lies nearly as close to the defect's image in the next cell. The values are for one frozen structure, whose spin can be gathered on fewer atoms than ESR finds. A real centre that hops or tunnels between like distortions shows their average, and one on another of the host's sites may differ.", "approximate_point_group": "Cs", "shells": [{"nucleus": "¹³C", "count": 1, "role": "the defect's own", "caution": "Some of these results are doubtful; see the notes after them.", "place_Å": "-0.92 0.00 -0.12", "from_the_nearest_atom_with_the_most_spin_Å": 1.85, "neighbours": "1 Fe at 1.85 Å and 2 Ga at 1.89 Å", "spin_on_each_atom": {"HSE06": -0.457, "DD-PBE0": -0.466, "r²SCAN": -0.411, "PBEsol": 0.176, "PBEsol on the mesh": 0.115}, "spin_in_its_sphere_in_HSE06": {"s": -0.004, "p": -0.237}, "isotropic_a_MHz": {"HSE06": 10.9, "DD-PBE0": 10.7, "PBEsol": 11.0, "PBEsol on the mesh": 11.2}, "core's_part_of_a_in_HSE06_MHz": 12.4, "axial_b_MHz": {"HSE06": -14.8, "DD-PBE0": -14.9, "r²SCAN": -14.8, "PBEsol": 7.98, "PBEsol on the mesh": -7.14}, "principal_values_in_HSE06_MHz": [30.8, 20.5, -18.6], "axis_of_b_in_HSE06": "-0.30 0.00 0.96", "notes_on_the_results": {"caution": ["Between the one k-point and the mesh, PBEsol differs by over a third in this shell's largest hyperfine coupling, so every method is rough there."]}}, {"nucleus": "⁵⁷Fe", "count": 1, "role": "the defect's own and the one with the most spin in HSE06", "place_Å": "0.92 0.00 0.12", "neighbours": "1 C at 1.85 Å and 5 O at 2.02 to 2.22 Å", "spin_on_each_atom": {"HSE06": 4.073, "DD-PBE0": 4.09, "r²SCAN": 3.931, "PBEsol": 3.25, "PBEsol on the mesh": 3.291}, "spin_in_its_sphere_in_HSE06": {"s": 0.034, "p": 0.037, "d": 3.958}, "isotropic_a_MHz": {"HSE06": -9.64, "DD-PBE0": -10.0, "r²SCAN": -4.4, "PBEsol": -12.8, "PBEsol on the mesh": -11.9}, "core's_part_of_a_in_HSE06_MHz": -34.4, "axial_b_MHz": {"HSE06": 1.57, "DD-PBE0": 1.52, "r²SCAN": 1.69, "PBEsol": 4.22, "PBEsol on the mesh": 4.07}, "principal_values_in_HSE06_MHz": [-12.1, -10.3, -6.5], "axis_of_b_in_HSE06": "0.00 1.00 0.00"}, {"nucleus": "⁶⁹Ga", "count": 2, "place_Å": "-1.97 -1.54 -0.44", "from_the_nearest_atom_with_the_most_spin_Å": 3.32, "neighbours": "3 O at 1.86 to 1.90 Å and 1 C at 1.89 Å", "spin_on_each_atom": {"HSE06": 0.022, "DD-PBE0": 0.022, "r²SCAN": 0.03, "PBEsol": 0.037, "PBEsol on the mesh": 0.036}, "spin_in_its_sphere_in_HSE06": {"s": 0.017, "p": 0.016, "d": -0.004}, "isotropic_a_MHz": {"HSE06": 83.8, "DD-PBE0": 83.4, "r²SCAN": 93.9, "PBEsol": 59.8, "PBEsol on the mesh": 63.6}, "axial_b_MHz": {"HSE06": -2.51, "DD-PBE0": -2.5, "r²SCAN": -2.79, "PBEsol": -2.65, "PBEsol on the mesh": -2.57}, "principal_values_in_HSE06_MHz": [88.7, 84.0, 78.8], "quadrupole_coupling_eQVzz/h_MHz": {"HSE06": -38.3, "DD-PBE0": -38.6, "r²SCAN": -36.4, "PBEsol": -31.7, "PBEsol on the mesh": -31.8}, "η_in_HSE06": 0.35}, {"nucleus": "¹⁷O", "count": 2, "place_Å": "1.40 -1.61 -1.02", "from_the_nearest_atom_with_the_most_spin_Å": 2.02, "neighbours": "2 Ga at 1.82 to 1.93 Å and 1 Fe at 2.02 Å", "spin_on_each_atom": {"HSE06": 0.09, "DD-PBE0": 0.089, "r²SCAN": 0.103, "PBEsol": 0.076, "PBEsol on the mesh": 0.078}, "spin_in_its_sphere_in_HSE06": {"s": 0.007, "p": 0.068}, "isotropic_a_MHz": {"HSE06": -15.4, "DD-PBE0": -15.4, "r²SCAN": -17.8, "PBEsol": -10.9, "PBEsol on the mesh": -11.4}, "core's_part_of_a_in_HSE06_MHz": 2.78, "axial_b_MHz": {"HSE06": -3.02, "DD-PBE0": -3.02, "r²SCAN": -3.15, "PBEsol": -1.91, "PBEsol on the mesh": -1.97}, "principal_values_in_HSE06_MHz": [-21.4, -12.9, -11.8], "axis_of_b_in_HSE06": "-0.33 0.79 0.52", "quadrupole_coupling_eQVzz/h_MHz": {"HSE06": 4.36, "DD-PBE0": 4.36, "r²SCAN": 4.24, "PBEsol": 4.2, "PBEsol on the mesh": 4.19}, "η_in_HSE06": 0.88}, {"nucleus": "¹⁷O", "count": 2, "place_Å": "0.82 1.62 1.63", "from_the_nearest_atom_with_the_most_spin_Å": 2.22, "neighbours": "3 Ga at 1.85 to 2.04 Å and 1 Fe at 2.22 Å", "spin_on_each_atom": {"HSE06": 0.058, "DD-PBE0": 0.057, "r²SCAN": 0.069, "PBEsol": 0.069, "PBEsol on the mesh": 0.071}, "spin_in_its_sphere_in_HSE06": {"s": 0.006, "p": 0.044}, "isotropic_a_MHz": {"HSE06": -12.9, "DD-PBE0": -12.9, "r²SCAN": -15.5, "PBEsol": -14.5, "PBEsol on the mesh": -15.4}, "core's_part_of_a_in_HSE06_MHz": 1.76, "axial_b_MHz": {"HSE06": -2.91, "DD-PBE0": -2.9, "r²SCAN": -3.16, "PBEsol": -2.69, "PBEsol on the mesh": -2.77}, "principal_values_in_HSE06_MHz": [-18.8, -10.3, -9.77], "axis_of_b_in_HSE06": "0.04 0.77 0.64", "quadrupole_coupling_eQVzz/h_MHz": {"HSE06": -3.07, "DD-PBE0": -3.06, "r²SCAN": -2.98, "PBEsol": -2.85, "PBEsol on the mesh": -2.84}, "η_in_HSE06": 0.96}, {"nucleus": "¹⁷O", "count": 1, "place_Å": "2.88 0.00 0.91", "from_the_nearest_atom_with_the_most_spin_Å": 2.11, "neighbours": "3 Ga at 1.85 to 2.05 Å and 1 Fe at 2.11 Å", "spin_on_each_atom": {"HSE06": 0.044, "DD-PBE0": 0.044, "r²SCAN": 0.047, "PBEsol": 0.024, "PBEsol on the mesh": 0.027}, "spin_in_its_sphere_in_HSE06": {"s": 0.003, "p": 0.031}, "isotropic_a_MHz": {"HSE06": -6.76, "DD-PBE0": -6.79, "r²SCAN": -7.33, "PBEsol": -2.66, "PBEsol on the mesh": -2.78}, "core's_part_of_a_in_HSE06_MHz": 1.32, "axial_b_MHz": {"HSE06": -2.01, "DD-PBE0": -2.01, "r²SCAN": -2.03, "PBEsol": -0.8, "PBEsol on the mesh": -0.95}, "principal_values_in_HSE06_MHz": [-10.8, -4.88, -4.62], "axis_of_b_in_HSE06": "0.92 0.00 0.40", "quadrupole_coupling_eQVzz/h_MHz": {"HSE06": -3.17, "DD-PBE0": -3.16, "r²SCAN": -3.09, "PBEsol": -2.85, "PBEsol on the mesh": -2.85}, "η_in_HSE06": 0.81}, {"nucleus": "¹⁷O", "count": 1, "place_Å": "-1.55 0.00 2.54", "from_the_nearest_atom_with_the_most_spin_Å": 3.46, "neighbours": "3 Ga at 1.85 to 1.95 Å", "spin_on_each_atom": {"HSE06": -0.034, "DD-PBE0": -0.034, "r²SCAN": -0.031, "PBEsol": 0.021, "PBEsol on the mesh": 0.015}, "spin_in_its_sphere_in_HSE06": {"s": -0.003, "p": -0.024}, "isotropic_a_MHz": {"HSE06": 5.69, "DD-PBE0": 5.81, "r²SCAN": 5.41, "PBEsol": -4.98, "PBEsol on the mesh": -4.2}, "core's_part_of_a_in_HSE06_MHz": -0.97, "axial_b_MHz": {"HSE06": 1.12, "DD-PBE0": 1.13, "r²SCAN": 1.09, "PBEsol": -0.82, "PBEsol on the mesh": -0.67}, "principal_values_in_HSE06_MHz": [7.92, 4.7, 4.45], "axis_of_b_in_HSE06": "-0.14 0.00 0.99", "quadrupole_coupling_eQVzz/h_MHz": {"HSE06": 6.2, "DD-PBE0": 6.21, "r²SCAN": 6.02, "PBEsol": 6.37, "PBEsol on the mesh": 6.29}, "η_in_HSE06": 0.07}, {"nucleus": "⁶⁹Ga", "count": 2, "place_Å": "0.82 -1.53 -2.74", "from_the_nearest_atom_with_the_most_spin_Å": 3.24, "neighbours": "4 O at 1.82 to 1.87 Å", "spin_on_each_atom": {"HSE06": 0.004, "DD-PBE0": 0.004, "r²SCAN": 0.005, "PBEsol": 0.006, "PBEsol on the mesh": 0.007}, "spin_in_its_sphere_in_HSE06": {"s": 0.001, "p": 0.002, "d": 0.002}, "isotropic_a_MHz": {"HSE06": 5.85, "DD-PBE0": 5.65, "r²SCAN": 7.66, "PBEsol": 9.79, "PBEsol on the mesh": 9.98}, "axial_b_MHz": {"HSE06": 0.61, "DD-PBE0": 0.61, "r²SCAN": 0.61, "PBEsol": 0.64, "PBEsol on the mesh": 0.64}, "principal_values_in_HSE06_MHz": [7.07, 5.66, 4.82], "axis_of_b_in_HSE06": "0.25 0.15 0.96", "quadrupole_coupling_eQVzz/h_MHz": {"HSE06": -15.0, "DD-PBE0": -15.0, "r²SCAN": -14.6, "PBEsol": -14.3, "PBEsol on the mesh": -14.2}, "η_in_HSE06": 0.81}], "agreement_between_methods": {"about": "Each is against HSE06. The overlap is 1 − Σ|s − s′|/Σ(|s| + |s′|) over all atoms, and is 1 where their spins are the same. The counts and the mean are over the shells above that have a principal value of 5 MHz or more in HSE06, and the mean is of the changes' sizes, in the principal value whose axis lies nearest to that of HSE06's largest. DD-PBE0 has nearly HSE06's share of exact exchange in this host, so their agreement is little test.", "DD-PBE0": {"overlap_of_the_atoms'_spins": 1.0, "shells_with_the_same_sign_of_a": "8 of 8", "same_strongest_shell": true, "mean_change_in_the_largest_principal_value_percent": 1}, "r²SCAN": {"overlap_of_the_atoms'_spins": 0.97, "shells_with_the_same_sign_of_a": "7 of 8", "same_strongest_shell": true, "mean_change_in_the_largest_principal_value_percent": 19}, "PBEsol": {"overlap_of_the_atoms'_spins": 0.81, "shells_with_the_same_sign_of_a": "7 of 8", "same_strongest_shell": true, "mean_change_in_the_largest_principal_value_percent": 71}}, "host_crystal": {"space_group": "C2/m", "primitive_cell_Å": ["0.0000 3.0398 0.0000", "-1.3888 0.0000 5.6410", "6.1283 -1.5199 0.0022"], "supercell_matrix": [[-2, -2, -1], [-4, 1, 0], [1, -1, -2]], "nearest_image_Å": 12.6}, "run_times": ["a rough start in PBEsol or PBEsol+U, an HSE06 relaxation, and the couplings in HSE06 and then in the three other methods, and in PBEsol on a mesh, in VASP (170 atoms): 30,433 s on 32 vCPUs (AMD EPYC).", "a rough start in PBEsol or PBEsol+U and an HSE06 relaxation of the other state, in VASP (170 atoms): 20,414 s on 32 vCPUs (Intel Xeon)."]}